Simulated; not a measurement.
{"material": "amorphous SiO₂/largely crystalline HfO₂ with an oxide layer of 50% B and 50% V", "family": "dipole layers between amorphous silica and largely crystalline hafnia", "design": {"dopant": "B", "codopant": "V", "share": 50}, "added_cations_1e14_per_cm2": {"B": 3.63, "V": 3.63}, "method": "Learned potentials made this structure. NEP89 quenched the two films, and PET-MAD relaxed them, and then, with every mass set to 25 u, melted the middle of the stack at 5000 K, held it at 3200 K for 4.5 ps, cooled it to 1400 K in 9 ps and then to 100 K, and relaxed it. r²SCAN at 500 eV (PAW, Γ point, dipole correction) then relaxed it for up to 12 steps, towards 0.12 eV/Å. Atoms tagged 0 stayed where the potentials put them, and those tagged 2 moved as one body. The undoped stacks' and crystalline oxides' values were calculated beforehand in the DFT code, with the same PAW files. A threshold shift is the vacuum step of a blank, which is the same stack with a layer of HfO₂, less this stack's.", "check_against_measurements": "This method missed its check: for six elements, differences between mean shifts were 0.32 V off, where 0.25 was allowed and predicting no change gives 0.44. That supports a large change's direction, and not its size. The other quantities are unchecked. No measured shift was compared for B. No measured shift was compared for V.", "limits": "There is no silicon channel, gate metal or fixed charge, and the layer was put at the interface by hand. The potentials have no explicit long-range electrostatics. PET-MAD's energies favour large dipoles more than r²SCAN's do, so it probably exaggerates differences between layers. The slab's free faces can set its gap. The melt's height is fixed by an assumed volume for each oxide, which the added thickness mostly repeats.", "note": "This is one small glass. Its step scatters from glass to glass by 0.6 to 1.2 V, depending on the layer, so only the mean of many is a prediction. A state's shares are as the DFT code divides it among the atoms, and another division would give other shares.", "zero_of_the_shifts": "The blank only adds HfO₂ to HfO₂, which should shift nothing, yet its vacuum step lies 0.26 ± 0.05 V from that of the stack with no layer, for an unknown cause. So the zero of these shifts is unsure by about that much, and those from the blank were mostly more negative than the measured ones. This layer's mean shift is negative from the blank and positive from the stack with no layer, so the calculation doesn't show which way it moves a threshold.", "threshold_shift_of_all_cells_V": {"mean": -0.164, "standard_error": 0.074, "cells": 119, "mean_from_the_stack_with_no_layer": 0.111}, "r2SCAN": {"vacuum_step_hafnia_less_silica_eV": -0.863, "slab_gap_eV": 1.829, "highest_filled_state_shares": {"O": 0.93, "Si": 0.0, "Hf": 0.04, "B": 0.02, "V": 0.0}, "lowest_empty_state_shares": {"O": 0.27, "Si": 0.01, "Hf": 0.0, "B": 0.02, "V": 0.69}, "threshold_shift_V": -0.696, "largest_force_left_eV_per_angstrom": 0.098, "dopants": {"B": {"effective_coordination_number": 2.96, "oxygen_bond_angstrom": 1.368, "share_of_its_oxygens_on_Si": 0.33, "share_of_its_oxygens_on_Hf": 0.42}, "V": {"effective_coordination_number": 3.63, "oxygen_bond_angstrom": 1.701, "share_of_its_oxygens_on_Si": 0.38, "share_of_its_oxygens_on_Hf": 0.31}}, "Si_O_Si_bridges": 41, "oxygens_on_one_Si": 14, "O_O_bonds": 0}, "structure_from_the_learned_potentials": {"cell_angstrom": [10.5, 10.5, 29.0], "elements": "O O Si O O O O Si Si O O Si O O O Si O O Si Si Si O O Si O O O Si O O Si Si O O O O O Si Si O O O Si Si O O Si O O Si O O O O O O O O O Si O Si Si O O O O Si Si O O Si O Hf O Hf O Hf Hf O O Hf Hf O O O O Hf O O O O O O O Hf O Hf O Hf O Hf O O Hf O O Hf O O O Hf O Hf O O O O O Hf O O O Hf O O O O Hf Hf O Hf Hf Hf O O O Hf O O O O O Hf B O V O O O O O V V O V O O O O O O O O B O B B", "tags": "011101000101001110010010000011001100010010101110111010100001101011110111112211121121222211222112111112122111222222221111121112121221121222211222111111111111111111111111", "positions_angstrom": [[2.293, 9.936, 7.012], [7.638, 0.577, 10.064], [5.976, 8.02, 11.799], [2.653, 5.541, 10.508], [10.026, 10.475, 7.217], [1.869, 7.049, 12.961], [7.614, 9.796, 5.908], [3.198, 8.731, 6.418], [0.568, 2.601, 8.485], [1.847, 4.365, 15.093], [9.346, 1.275, 5.12], [4.074, 0.061, 11.357], [1.461, 1.271, 8.493], [9.196, 4.045, 5.252], [5.996, 3.391, 11.984], [6.458, 6.027, 9.636], [7.303, 8.382, 12.703], [6.15, 9.936, 8.064], [1.002, 10.329, 7.912], [7.461, 3.971, 11.571], [3.392, 6.002, 7.294], [3.493, 7.612, 7.571], [7.895, 5.013, 12.754], [0.441, 7.893, 5.618], [5.853, 1.203, 6.102], [0.282, 7.858, 7.259], [1.754, 5.787, 7.36], [6.083, 5.442, 6.56], [7.531, 4.909, 10.198], [4.82, 0.383, 9.981], [0.398, 6.431, 8.069], [9.341, 2.633, 6.041], [5.12, 5.489, 10.317], [3.899, 3.161, 10.442], [2.081, 8.043, 5.346], [0.166, 2.857, 6.943], [4.703, 9.292, 5.936], [3.843, 4.665, 9.864], [6.062, 10.117, 6.448], [10.09, 9.16, 5.036], [3.684, 8.485, 14.224], [6.029, 2.026, 8.563], [2.835, 8.455, 19.396], [9.2, 10.286, 5.812], [0.866, 9.47, 9.3], [1.164, 3.8, 9.373], [0.916, 9.977, 10.842], [9.614, 5.577, 7.474], [10.185, 0.547, 11.097], [4.46, 2.891, 11.962], [9.645, 2.224, 9.207], [6.267, 6.156, 8.002], [5.083, 6.851, 12.529], [4.55, 5.86, 6.093], [2.463, 10.393, 11.211], [10.116, 6.56, 5.106], [7.469, 5.895, 5.786], [5.995, 3.833, 6.563], [8.076, 2.392, 7.021], [6.222, 0.569, 9.229], [4.91, 9.24, 11.82], [9.087, 5.544, 5.897], [8.978, 1.483, 10.461], [3.85, 4.76, 8.264], [2.733, 10.032, 16.09], [0.861, 0.193, 18.414], [6.583, 7.503, 10.368], [3.841, 8.913, 15.845], [6.465, 2.39, 7.045], [8.448, 2.684, 11.442], [0.337, 6.256, 9.681], [1.122, 5.023, 10.468], [8.034, 10.427, 18.277], [7.891, 1.058, 19.952], [4.608, 0.531, 21.954], [8.1, 1.793, 23.533], [9.904, 4.59, 20.359], [1.219, 5.265, 19.651], [3.41, 5.501, 16.752], [6.346, 2.944, 23.962], [4.63, 5.657, 18.391], [9.208, 0.141, 16.519], [9.846, 4.379, 22.431], [9.684, 1.833, 20.107], [4.607, 5.781, 21.949], [9.853, 0.503, 23.907], [1.096, 0.536, 21.95], [4.602, 7.041, 23.53], [7.765, 4.151, 18.19], [9.481, 6.794, 19.172], [9.855, 8.194, 23.96], [8.103, 8.509, 22.147], [4.605, 8.508, 22.142], [6.519, 9.911, 20.342], [6.066, 2.009, 19.798], [4.601, 1.793, 23.533], [3.315, 1.837, 19.77], [5.003, 6.641, 19.988], [1.104, 3.256, 18.855], [4.491, 3.452, 19.236], [3.445, 3.763, 12.899], [1.097, 1.794, 23.532], [1.605, 8.439, 18.355], [1.097, 3.26, 22.141], [1.099, 7.044, 23.527], [1.151, 2.377, 13.468], [1.883, 1.741, 16.177], [8.263, 3.382, 16.474], [6.356, 0.503, 23.905], [4.6, 3.255, 22.138], [2.849, 5.751, 23.892], [9.853, 9.631, 22.434], [8.095, 5.787, 21.95], [2.848, 4.374, 22.428], [8.097, 3.26, 22.143], [1.091, 5.784, 21.947], [6.116, 4.738, 20.312], [2.965, 4.426, 20.307], [6.937, 7.185, 19.611], [0.952, 3.365, 16.792], [2.783, 6.99, 20.066], [2.85, 8.191, 23.958], [2.758, 9.83, 20.307], [4.719, 0.281, 19.709], [3.855, 5.903, 14.675], [6.35, 5.751, 23.906], [8.442, 9.134, 15.108], [6.35, 8.193, 23.964], [8.51, 8.549, 19.203], [6.356, 9.626, 22.436], [8.108, 0.536, 21.952], [1.113, 1.48, 19.877], [8.13, 5.388, 19.703], [6.348, 4.378, 22.433], [9.862, 4.386, 16.138], [9.848, 2.945, 23.96], [2.85, 0.502, 23.901], [8.102, 7.041, 23.534], [2.849, 2.943, 23.958], [7.772, 6.474, 14.624], [9.586, 9.595, 20.379], [1.102, 8.511, 22.136], [9.846, 5.752, 23.902], [2.853, 9.627, 22.433], [0.715, 7.781, 12.751], [3.67, 7.548, 16.652], [5.717, 0.763, 16.213], [0.751, 4.614, 11.982], [9.925, 8.969, 17.628], [7.456, 1.325, 16.049], [5.037, 0.833, 17.804], [0.6, 8.705, 11.782], [1.736, 3.833, 13.418], [8.429, 7.927, 13.978], [4.898, 1.731, 15.283], [3.596, 6.98, 13.473], [5.347, 9.546, 15.834], [3.799, 3.616, 17.392], [4.338, 1.322, 12.338], [0.45, 10.448, 15.558], [7.255, 4.189, 14.921], [4.448, 8.613, 19.094], [1.66, 5.431, 17.669], [9.761, 2.018, 16.945], [1.68, 0.439, 15.91], [10.075, 7.538, 13.508], [7.628, 5.151, 14.092], [0.642, 9.371, 18.141]]}, "structure_after_r2SCAN": {"cell_angstrom": [10.5, 10.5, 29.0], "elements": "O O Si O O O O Si Si O O Si O O O Si O O Si Si Si O O Si O O O Si O O Si Si O O O O O Si Si O O O Si Si O O Si O O Si O O O O O O O O O Si O Si Si O O O O Si Si O O Si O Hf O Hf O Hf Hf O O Hf Hf O O O O Hf O O O O O O O Hf O Hf O Hf O Hf O O Hf O O Hf O O O Hf O Hf O O O O O Hf O O O Hf O O O O Hf Hf O Hf Hf Hf O O O Hf O O O O O Hf B O V O O O O O V V O V O O O O O O O O B O B B", "tags": "011101000101001110010010000011001100010010101110111010100001101011110111112211121121222211222112111112122111222222221111121112121221121222211222111111111111111111111111", "positions_angstrom": [[2.293, 9.936, 7.012], [7.637, 0.582, 10.049], [5.829, 7.959, 11.767], [2.647, 5.53, 10.516], [10.026, 10.475, 7.217], [1.643, 6.946, 12.894], [7.614, 9.796, 5.908], [3.198, 8.731, 6.418], [0.568, 2.601, 8.485], [1.598, 4.278, 15.026], [9.346, 1.275, 5.12], [4.02, 0.048, 11.332], [1.461, 1.271, 8.493], [9.196, 4.045, 5.252], [5.968, 3.322, 11.938], [6.437, 5.994, 9.633], [7.148, 8.318, 12.671], [6.15, 9.936, 8.064], [1.002, 10.329, 7.912], [7.422, 3.946, 11.554], [3.392, 6.002, 7.294], [3.493, 7.612, 7.571], [7.817, 4.989, 12.743], [0.441, 7.893, 5.618], [5.853, 1.203, 6.102], [0.282, 7.858, 7.259], [1.754, 5.787, 7.36], [6.083, 5.442, 6.56], [7.521, 4.886, 10.183], [4.817, 0.379, 9.982], [0.398, 6.431, 8.069], [9.341, 2.633, 6.041], [5.122, 5.406, 10.311], [3.842, 3.128, 10.44], [2.081, 8.043, 5.346], [0.166, 2.857, 6.943], [4.703, 9.292, 5.936], [3.818, 4.631, 9.862], [6.062, 10.117, 6.448], [10.09, 9.16, 5.036], [3.41, 8.438, 14.098], [6.029, 2.026, 8.563], [2.339, 8.441, 19.28], [9.2, 10.286, 5.812], [0.844, 9.463, 9.288], [1.19, 3.806, 9.336], [0.873, 9.97, 10.834], [9.614, 5.577, 7.474], [10.165, 0.556, 11.081], [4.42, 2.86, 11.955], [9.645, 2.243, 9.208], [6.267, 6.156, 8.002], [4.908, 6.807, 12.475], [4.55, 5.86, 6.093], [2.416, 10.394, 11.173], [10.116, 6.56, 5.106], [7.469, 5.895, 5.786], [5.995, 3.833, 6.563], [8.076, 2.392, 7.021], [6.216, 0.569, 9.231], [4.798, 9.199, 11.784], [9.087, 5.544, 5.897], [8.968, 1.491, 10.453], [3.85, 4.76, 8.264], [2.316, 9.989, 15.896], [0.284, 0.15, 18.288], [6.482, 7.476, 10.345], [3.435, 8.872, 15.73], [6.465, 2.39, 7.045], [8.438, 2.68, 11.441], [0.338, 6.25, 9.679], [1.116, 5.005, 10.452], [7.562, 10.433, 18.192], [7.405, 1.05, 19.872], [4.107, 0.511, 21.857], [7.599, 1.773, 23.436], [9.401, 4.573, 20.256], [0.724, 5.222, 19.547], [2.95, 5.468, 16.655], [5.845, 2.924, 23.865], [4.152, 5.631, 18.29], [8.799, 0.14, 16.491], [9.345, 4.359, 22.334], [9.204, 1.81, 20.026], [4.106, 5.761, 21.852], [9.352, 0.482, 23.81], [0.595, 0.516, 21.853], [4.101, 7.02, 23.433], [7.333, 4.162, 18.071], [8.965, 6.799, 19.104], [9.354, 8.174, 23.863], [7.602, 8.489, 22.05], [4.103, 8.488, 22.045], [6.039, 9.885, 20.237], [5.571, 1.987, 19.724], [4.099, 1.773, 23.436], [2.829, 1.802, 19.662], [4.496, 6.614, 19.895], [0.627, 3.214, 18.78], [4.002, 3.431, 19.163], [3.422, 3.754, 12.896], [0.596, 1.774, 23.435], [1.138, 8.429, 18.211], [0.596, 3.24, 22.043], [0.598, 7.024, 23.43], [1.212, 2.25, 13.313], [1.457, 1.684, 16.088], [7.875, 3.368, 16.381], [5.855, 0.483, 23.808], [4.098, 3.235, 22.041], [2.348, 5.731, 23.795], [9.351, 9.611, 22.337], [7.594, 5.766, 21.853], [2.347, 4.354, 22.331], [7.596, 3.24, 22.045], [0.59, 5.764, 21.85], [5.617, 4.71, 20.209], [2.481, 4.42, 20.213], [6.417, 7.163, 19.521], [0.556, 3.318, 16.714], [2.285, 6.982, 19.962], [2.349, 8.171, 23.861], [2.228, 9.814, 20.192], [4.23, 0.255, 19.619], [3.598, 5.884, 14.609], [5.849, 5.731, 23.809], [8.11, 9.092, 15.073], [5.849, 8.173, 23.867], [7.973, 8.54, 19.122], [5.854, 9.606, 22.339], [7.607, 0.516, 21.854], [0.612, 1.416, 19.781], [7.64, 5.382, 19.616], [5.847, 4.358, 22.336], [9.491, 4.332, 15.983], [9.346, 2.925, 23.863], [2.349, 0.482, 23.804], [7.6, 7.021, 23.437], [2.348, 2.923, 23.861], [7.569, 6.433, 14.612], [9.078, 9.578, 20.282], [0.601, 8.491, 22.039], [9.345, 5.732, 23.805], [2.352, 9.607, 22.336], [0.543, 7.757, 12.715], [3.19, 7.521, 16.538], [5.314, 0.723, 16.137], [0.722, 4.52, 11.931], [9.413, 8.891, 17.538], [7.048, 1.299, 15.956], [4.622, 0.8, 17.717], [0.531, 8.718, 11.778], [1.69, 3.74, 13.356], [8.235, 7.886, 13.966], [4.472, 1.679, 15.214], [3.379, 6.922, 13.374], [4.946, 9.499, 15.791], [3.29, 3.574, 17.322], [4.29, 1.294, 12.328], [0.01, 10.41, 15.473], [6.899, 4.174, 14.809], [3.95, 8.611, 18.992], [1.197, 5.398, 17.575], [9.351, 2.016, 16.885], [1.249, 0.39, 15.788], [9.887, 7.572, 13.461], [7.417, 5.129, 14.05], [0.125, 9.31, 18.037]]}, "run_times": ["melt and quench of 2 cells with the learned potential PET-MAD, 64 runs (168 atoms): 3,073 to 8,856 s each on 4 vCPUs (AMD EPYC, Intel Xeon).", "r²SCAN relaxation, 128 runs (168 atoms): 133 to 904 s each on 16 vCPUs (AMD EPYC, Intel Xeon).", "HSE06 single point, 4 runs (168 atoms): 426 to 1,150 s each on 16 vCPUs (AMD EPYC, Intel Xeon)."]}